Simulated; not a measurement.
{"formula": "BaZn2GaAl", "space_group": "I4mm", "property": "orbital make-up of the electronic states", "method": {"name": "r²SCAN, with Löwdin's projections of the states", "program": "our DFT code", "known_error": "In our tests on 61 crystals, our DFT code and VASP agreed within 0.05 eV on a centre and 1 point on a share nine times in ten, but another choice of orbitals often changes a share by 10 to 60% of itself, and typically moves a centre by 0.1 eV, or by 0.3 for an early metal's d and 0.7 for a metal's p."}, "notes": ["Our DFT code projects the states on free atoms' orbitals, made orthogonal by Löwdin's method, and our own script averages over energy, so counts and shares are approximate.", "A shell's centre is the mean energy of the middle 80% of its filled states, over all its element's atoms, and its marks are the means around their 10% and 90% points. Its count includes its share of the bonds, so a formally empty shell has one too.", "In our tests against measurement (in arXiv:1505.05245 and arXiv:2007.11150), r²SCAN put the d states of Zn and Cd 1.6 to 3.2 eV too high.", "Energies are from the Fermi level, and states are counted down to −17 eV. A shell may have gaps between its marks, so its centre is a mean and needn't be a level. Weight in a distant band can pull a mark far out, and the centre too.", "Densities of states are of both spins, and are converged to about 5%, except beside narrow peaks and in dips. Those at the Fermi level are averaged over about 0.1 eV, so beside a steep edge they take in its tail.", "The rest of the states lies in shells that aren't named, such as most elements' outer s, or in no orbital, as between the atoms. Most metals' empty p shells aren't projected on, so their neighbours' counts and shares take in part of that weight.", "The empty d shell of Ba is projected on for the shares, and not for the counts.", "The d shell of Ba is wide enough to take in part of the neighbours' states, so its weight at the Fermi level can be too high.", "These states are calculated without spin–orbit coupling, which would split Ba 5p."], "structure": {"cell": {"a": 4.535, "c": 10.85}, "sites": [["Ba", "2a", 0, 0, 0], ["Zn", "4b", 0, 0.5, 0.2477], ["Ga", "2a", 0, 0, 0.6219], ["Al", "2a", 0, 0, 0.373]], "relaxed_in": "r²SCAN", "starting_structure": "a calculated one from the Open Quantum Materials Database"}, "values": {"filled_shells": {"Ba 5p": {"electrons_per_atom": 6.0, "centre_eV": -13.22, "lower_mark_eV": -13.4, "upper_mark_eV": -12.2}, "Zn 3d": {"electrons_per_atom": 10.0, "centre_eV": -7.26, "lower_mark_eV": -7.6, "upper_mark_eV": -7.1}, "Ga 4s": {"electrons_per_atom": 1.5, "centre_eV": -6.07, "lower_mark_eV": -8.1, "upper_mark_eV": -2.1}, "Ga 4p": {"electrons_per_atom": 3.1, "centre_eV": -2.08, "lower_mark_eV": -6.4, "upper_mark_eV": -0.4}, "Al 3p": {"electrons_per_atom": 3.0, "centre_eV": -2.19, "lower_mark_eV": -6.9, "upper_mark_eV": -0.4}}, "states_at_the_fermi_level_per_eV_per_atom": 0.43, "mean_states_per_eV_per_atom_in_ranges_from_the_fermi_level": {"−1.5 to 0 eV": 0.53, "−0.3 to 0 eV": 0.46, "0 to 0.3 eV": 0.41, "0 to 1.5 eV": 0.28}, "shares_at_the_fermi_level_percent": {"Ba 5d": 31, "Ga 4p": 26, "Al 3p": 24, "Ga 4s": 2, "Zn 3d": 1, "the rest": 17}, "states_at_the_fermi_level_per_eV_per_atom_of_its_element": {"Ba 5d": 0.65, "Zn 3d": 0.012, "Ga 4s": 0.04, "Ga 4p": 0.55, "Al 3p": 0.52}}, "ground_state": {"method": "r²SCAN", "program": "our DFT code", "energy_above_hull_meV_per_atom": 53, "magnetic_order": "none"}, "notes_on_the_results": {"notes": ["Within 1.5 eV of the Fermi level the density of states, per eV and atom and averaged over about 0.1 eV, is highest (0.71) at −0.60 eV. It stays above half of that from −1.33 to +0.28 eV. Within 1.5 eV of the Fermi level it is lowest (0.18) at +1.45 eV."]}, "run_times": {"this_property": ["Our DFT code, r²SCAN single point with density of states, 2 runs (5 atoms, 9×9×9 k-mesh, 16×16×16 k-mesh for the density of states): 48 s each on 4 vCPUs (AMD EPYC).", "Of these, the runs added for the analysis of the shells (methods run: r²SCAN) used 3.2 vCPU-minutes.", "Of these, the runs added for the analysis of the Fermi level (methods run: r²SCAN) used 3.2 vCPU-minutes.", "A calculation may also rest on runs that weren't added for it."]}}